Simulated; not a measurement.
{"formula": "Ba2Cu3CmO6", "space_group": "P4/mmm", "property": "electric field gradients and quadrupole couplings", "method": {"name": "r²SCAN+U (U = 3 eV on Cu)", "program": "dft", "known_error": "In our tests on 74 crystals, none a known magnet or with a U, 83 quadrupole couplings lay typically 10% from the measured ones, but small ones can be far off, and in four salts with nearly degenerate d orbitals Fe's Mössbauer splittings were mostly 1.6 to 3 times too large."}, "notes": ["The gradients are for atoms at rest. Vzz is the tensor's principal value of largest size. A coupling is the size of eQVzz/h, for the isotope's tabulated quadrupole moment Q (Stone, IAEA, INDC(NDS)-0833, 2021). A site's number counts its element's sites in the structure's order.", "Spin–orbit coupling is left out, which can move the gradients at and beside Cm. In our tests it moved some heavy elements' by next to nothing, and Bi's in Bi₂Se₃ by over half.", "The gradients are those of the magnetic state, whose order, uneven filling of the orbitals or slight distortion can give a site a gradient or an asymmetry that the structure's symmetry forbids. Where it makes a site's atoms differ, the largest is given. An NQR line leaves out the hyperfine field of that order, which would split it.", "The remaining notes are on the crystal's structure and ground state.", "Nearly all the compounds of Cm from which the hull is built are copies of like elements' compounds, so a missing competing phase is likelier than usual.", "In our tests on ten oxides and oxychlorides of divalent Cu, the gap in r²SCAN with a U missed measured ones by 0.4 eV on average, and was from 1.0 too narrow to 0.4 too wide.", "With spin–orbit coupling a gap in r²SCAN+U is usually too narrow, so it needn't be nearer the real one than the gap without.", "r²SCAN+U can choose the wrong magnetic order, or give one to a crystal that really has none."], "caution": "The crystal's structure or ground state is in some doubt; see the notes after the results.", "values": {"sites": {"Ba": {"Vzz_1e21_V_per_m2": 14.1, "asymmetry": 0.0, "isotope": "137Ba", "quadrupole_coupling_size_MHz": 80.2, "highest_NQR_line_MHz": 40.1}, "Cu1": {"Vzz_1e21_V_per_m2": -12.2, "asymmetry": 0.0, "Vzz_axis": "along c (towards a neighbouring O)", "isotope": "63Cu", "quadrupole_coupling_size_MHz": 65.1, "highest_NQR_line_MHz": 32.6}, "Cu2": {"Vzz_1e21_V_per_m2": -9.95, "asymmetry": 0.01, "Vzz_axis": "along c", "isotope": "63Cu", "quadrupole_coupling_size_MHz": 52.9, "highest_NQR_line_MHz": 26.5}, "Cm": {"Vzz_1e21_V_per_m2": null}, "O1": {"Vzz_1e21_V_per_m2": 7.55, "asymmetry": 0.0, "isotope": "17O", "quadrupole_coupling_size_MHz": 4.67, "highest_NQR_line_MHz": 1.4}, "O2": {"Vzz_1e21_V_per_m2": 9.81, "asymmetry": 0.3, "isotope": "17O", "quadrupole_coupling_size_MHz": 6.07, "highest_NQR_line_MHz": 1.79}}}, "structure": {"cell": {"a": 3.891, "c": 11.904}, "sites": [["Ba", "2g", 0, 0, 0.1922], ["Cu", "1c", 0.5, 0.5, 0], ["Cu", "2h", 0.5, 0.5, 0.3549], ["Cm", "1b", 0, 0, 0.5], ["O", "2h", 0.5, 0.5, 0.1521], ["O", "4i", 0, 0.5, 0.3728]], "relaxed_in": "r²SCAN+U (U = 3 eV on Cu)", "starting_structure": "a calculated one, made by putting other elements into a structure from the Materials Project or the Crystallography Open Database, with its cell estimated from like compounds, by learned potentials and a fit to DFT's volumes"}, "ground_state": {"method": "r²SCAN+U", "program": "dft", "energy_above_hull_meV_per_atom": 0, "magnetic_order": "antiferromagnetic"}, "notes_on_the_results": {"notes": ["In 10²¹ V/m², Vzz comes out as −19.1 (asymmetry 0.00) at Cm. That isn't given as a value, since the f shell may be partly filled, and this calculation can't be relied on for which of its orbitals are filled.", "By Löwdin's projections, Cu1's d orbitals hold 9.64 electrons, and dxy + dx²−y² − (dxz + dyz)/2 − dz² is +0.30, with z along the axis of Vzz; Cu2's d orbitals hold 9.33 electrons, and dxy + dx²−y² − (dxz + dyz)/2 − dz² is −0.55, with z along the axis of Vzz. These counts move charge from anions to cations, so they compare only between sites with like neighbours, and to about 0.03 electron. A positive imbalance makes Vzz more positive, but uneven p orbitals, which aren't counted, often outweigh it.", "The remaining notes are on the crystal's structure and ground state.", "The electrons with a U may settle in several states, and this is the lowest that a search found in this cell.", "The ground state's band edges weren't searched for again with spin–orbit coupling, so its gap with that may be too wide."]}, "run_times": {"this_property": ["r²SCAN+U single point with electric field gradients (24 atoms, 100 k-points, spin-polarised): 57 s on 16 vCPUs (Intel Xeon).", "r²SCAN+U single point (24 atoms, 100 k-points, spin-polarised): 1.9 min on 16 vCPUs (Intel Xeon).", "Together these used 45 vCPU-minutes."]}}